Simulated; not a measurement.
{"material": "amorphous Ni₅₁Ta₂₄Zr₁₄P₁₁", "nominal_atomic_percent": {"Ni": 51.0, "P": 11.0, "Ta": 24.0, "Zr": 14.0}, "how_its_cells_were_made": "The learned potential PET-MAD-S 1.6 cooled 6 melts of about 100 atoms (starting temperature 2300 to 2700 K) at 26 to 30 K/ps, with its pressure corrected to DFT's, to 45% of their starting temperature, and then to 300 K in a few ps. VASP, in r²SCAN at one k-point, without spin, then relaxed each glass's atoms and volume at 0 K. So fast a quench leaves more disorder than a real glass has, and the composition may really crystallise or unmix.", "cell": "Number 3 of 6. One cell's values scatter about the glass's.", "atoms_in_the_cell": {"Ni": 50, "P": 11, "Ta": 23, "Zr": 14}, "structure": {"method": "A learned potential's quench, relaxed in r²SCAN by VASP.", "cubic_cell_side_angstrom": 11.13, "positions_angstrom": {"Ni": [[7.89, 1.39, 7.05], [5.71, 7.34, 1.56], [10.3, 9.54, 1.81], [8.38, 10.76, 2.51], [1.79, 7.54, 3.24], [3.57, 5.17, 8.74], [9.24, 0.59, 0.35], [2.59, 5.73, 1.85], [9.59, 4.59, 10.61], [4.99, 9.3, 0.06], [2.12, 1.29, 1.0], [6.81, 5.81, 3.28], [4.55, 2.66, 9.32], [0.74, 1.33, 4.75], [5.54, 3.08, 0.4], [6.81, 8.07, 4.73], [4.71, 4.75, 2.02], [5.33, 6.07, 5.76], [1.05, 3.94, 5.54], [10.54, 3.1, 3.99], [6.76, 1.15, 3.65], [0.39, 10.98, 10.78], [9.69, 0.53, 8.99], [9.96, 5.24, 4.99], [10.48, 7.48, 3.46], [9.76, 7.65, 5.83], [1.49, 9.86, 1.47], [5.15, 8.66, 6.36], [2.14, 6.18, 10.63], [8.89, 9.32, 4.3], [9.4, 0.7, 4.65], [0.6, 4.68, 0.81], [0.68, 8.75, 6.58], [0.62, 5.38, 3.26], [4.6, 6.11, 10.93], [6.96, 1.26, 1.23], [6.82, 3.44, 2.43], [1.16, 8.45, 10.54], [8.91, 2.04, 2.57], [3.54, 7.77, 9.55], [2.66, 8.74, 5.28], [2.56, 1.4, 9.75], [2.46, 0.58, 3.32], [0.53, 9.75, 8.61], [3.06, 9.23, 7.57], [10.06, 7.74, 8.15], [2.91, 5.21, 4.21], [3.24, 6.95, 6.78], [3.21, 9.47, 3.08], [5.24, 9.37, 8.77]], "P": [[8.35, 3.66, 7.44], [0.68, 4.82, 9.68], [0.73, 0.84, 8.6], [3.54, 10.77, 1.34], [8.56, 6.85, 4.14], [7.42, 10.33, 0.38], [3.37, 4.8, 6.31], [5.61, 4.54, 9.72], [9.03, 6.65, 0.03], [8.57, 2.96, 0.68], [5.67, 1.7, 5.44]], "Ta": [[1.35, 7.08, 8.45], [5.44, 6.78, 8.19], [0.21, 7.15, 1.2], [10.41, 5.17, 7.63], [8.23, 8.03, 1.97], [11.04, 0.81, 2.26], [3.2, 2.3, 5.28], [9.69, 10.19, 6.86], [7.85, 5.64, 8.98], [7.14, 10.54, 5.56], [7.71, 5.83, 6.2], [5.21, 4.05, 4.25], [6.86, 7.95, 10.44], [7.38, 10.69, 8.91], [6.93, 5.29, 0.67], [4.62, 1.82, 2.43], [1.89, 0.02, 6.53], [4.28, 10.62, 4.95], [2.83, 10.14, 9.89], [1.0, 6.5, 5.53], [7.59, 8.36, 7.52], [3.21, 7.94, 1.02], [5.13, 0.64, 10.73]], "Zr": [[10.46, 2.17, 6.73], [1.82, 3.22, 2.82], [3.05, 3.73, 0.0], [9.65, 9.16, 10.31], [9.42, 4.91, 2.32], [0.44, 9.68, 4.18], [5.7, 3.69, 7.19], [4.43, 7.32, 3.81], [7.46, 2.45, 9.62], [2.07, 3.14, 7.97], [4.68, 0.61, 7.66], [5.89, 9.96, 2.51], [11.08, 2.42, 10.59], [8.08, 3.13, 4.81]]}}, "density": {"method": "The volume that VASP's r²SCAN gave after the learned potential's quench.", "known_error": "Against 31 measured amorphous metals it was 3% high on average, and its root-mean-square error in a change was 9%.", "g_per_cm3": 10.5}, "resistivity": {"method": "Calculated by the Kubo–Greenwood formula, in r²SCAN without spin, by our plane-wave PAW DFT code, at 500 eV on a shifted 3×3×3 mesh. The formula's delta function is broadened to a half-width of 0.1 eV at 1/e of its height. The conductivity is averaged over the axes. The structure is VASP's relaxed one, with no thermal motion, so the temperature enters only by the Fermi function. Spin–orbit coupling, localisation beyond the cell, and a real sample's impurities, voids and surfaces are left out.", "known_error": "It narrowly missed our bar on 93 measured amorphous metals with under 40% of Mn, Fe and Co. It was about 10% low on average, and the root-mean-square error of the logarithm was 26% (32% among films), against 53% for one constant. By a split made afterwards, the 71 that are based on transition metals give 21% against 28%, with 83% of clearly different pairs in the right order, where our bar is 85%. All ten that measure over 300 µΩ cm came out at 0.4 to 0.7 of that. Only one of the 93 held nitrogen, and none was a boride or phosphide of an early transition metal.", "at_300_k_microohm_cm": 182.0, "at_other_broadenings_microohm_cm": {"0.05 eV": 184.0, "0.2 eV": 176.0, "0.4 eV": 174.0}, "notes_on_the_results": {"cautions": ["Among the checked alloys that were calculated at 100 to 200 µΩ cm, one constant did as well as this method (22%), so a small difference from another such alloy may not be real."]}}, "density_of_states": {"method": "Our sums over the same levels, in r²SCAN without spin, by our plane-wave PAW DFT code, each broadened by exp(−x²/s²) with s = 0.15 eV, and counting both spins.", "known_error": "It wasn't checked against measurements. A measured Sommerfeld coefficient is larger than the bare one, by the electrons' coupling to vibrations and spins.", "at_the_fermi_level_per_ev_and_atom": 0.71}, "run_times": ["r²SCAN ground state and Kubo–Greenwood sums in our DFT code (98 atoms): 316 s on 16 vCPUs (AMD EPYC)."]}